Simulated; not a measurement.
{"formula": "BiI3", "space_group": "P-31m", "property": "point defect", "of": {"defect": "Sn on Bi's site"}, "method": {"name": "HSE06 supercell at one k-point, with the atoms held where r²SCAN+rVV10 left them after a search in PBEsol, and corrected for its size", "program": "VASP 6.6.1, with our DFT code for the band gap and the permittivities, and pydefect 0.10.1 for the correction", "known_error": "Twenty donors' levels were 0.13 eV from measured ones on average, but the eight deeper than 0.1 eV were 0.3 off and the worst 1.2; it binds localised holes less deeply than our study in r²SCAN, by up to 2 eV in the widest gaps."}, "notes": ["Charges from +1 to −1 were calculated, in a supercell of 48 atoms whose images lie 13.0 Å apart. There, at one mean-value k-point, away from Γ, VASP relaxed nine defect structures with PBEsol, and then, with r²SCAN+rVV10, the best at each charge that the defect held. A relaxation stops, often at its first step in the second functional, once it is predicted to gain under 4 meV more in the first or 8 meV in the second, and that gain is counted. One that runs out of steps may have up to 50 meV left. The size correction (after Kumagai and Oba) uses a static permittivity of 6.0 to 17.3 by axis.", "Only the nearest neighbours are listed, so longer bonds may be left out.", "The remaining notes are on the crystal's structure and ground state.", "Without spin–orbit coupling, the gap in r²SCAN+rVV10 of a compound of Pb, Bi or Po can be far wider than the real one, as it is in PbTe and Bi₂Te₃.", "With spin–orbit coupling a gap in r²SCAN+rVV10 is usually too narrow, so it needn't be nearer the real one than the gap without."], "caution": "Some of these results are doubtful; see the notes after them.", "structure": {"cell": {"a": 7.532, "c": 7.001}, "sites": [["Bi", "2c", "1/3", "2/3", 0], ["I", "6k", 0.3336, 0, 0.2572]], "relaxed_in": "r²SCAN+rVV10", "starting_structure": "a calculated one from the Materials Project"}, "values": {"host_band_gap_eV": 2.88, "stable_charges": [1, 0, -1], "transition_levels": [{"charges": "+1/0", "above_valence_band_eV": 1.03, "below_conduction_band_eV": 1.85}, {"charges": "0/-1", "above_valence_band_eV": 1.2, "below_conduction_band_eV": 1.68}]}, "ground_state": {"method": "r²SCAN+rVV10", "program": "our DFT code", "energy_above_hull_meV_per_atom": 0, "magnetic_order": "none"}, "notes_on_the_results": {"notes": ["VASP then ran HSE06 on four of the defect's structures and on the perfect cell, with the atoms held. Those are the states that were stable in r²SCAN or might become so, and the hybrid hasn't tested any other charge. The valence-band top is the perfect cell's highest level, moved by r²SCAN's step from its k-point to the true top, and the gap of 2.9 eV is HSE06's by our DFT code. These values leave out spin–orbit coupling, which narrows the ground state's gap by 1.29 eV.", "As the Fermi level rises through the gap, the defect's charge goes from +1 to 0, then −1. (+1/0) lies 1.03 eV above the valence-band top and 1.85 eV below the conduction-band bottom. (0/−1) lies 1.20 eV above the valence-band top and 1.68 eV below the conduction-band bottom.", "Counting from the valence-band top, the study from r²SCAN+rVV10's energies, in the same gap, has (+1/0) unsettled at 0.78 eV; (0/−1) at 1.38 eV. That study's energy at a charge of 0 isn't plain r²SCAN's, whose self-interaction tends to spread a carrier. The trapped hole's energy is taken from its orbital, as calculated in the same structure without that carrier.", "At a charge of −1, it has 6 I at 3.15 Å, where Bi had 6 I at 3.09 Å. At a charge of 0, with one unpaired electron and 32% of the atoms' spin on one Sn, it has 6 I at 3.02 Å, where Bi had 6 I at 3.09 Å. At a charge of +1, it has 6 I at 2.90 Å, where Bi had 6 I at 3.09 Å.", "With self-interaction taken out, the study in r²SCAN traps a hole 1.38 eV from the valence-band top, at a charge of 0. Methods can differ by half an eV or more on such a carrier, even on one structure.", "The charge 0 is stable by only 0.08 eV, which is within this method's error, so it may not be stable at all. In such a compound of Bi, HSE06's gap may be too wide as well as too narrow, and the levels' depths err with it."]}, "run_times": {"this_property": ["Our DFT code, r²SCAN single point, 2 runs (8 atoms): 8 s (36 k-points) and 12 s (150 k-points) on 4 vCPUs (AMD EPYC).", "Our DFT code, r²SCAN single point with band energies, 3 runs (8 atoms, 36 k-points): from 8 s (bands at 3 k-points) to 15 s (bands at 38 k-points) on 4 vCPUs (AMD EPYC), summing to 34 s.", "Our DFT code, HSE06 single point (8 atoms, 36 k-points): 43 s on 16 vCPUs (AMD EPYC).", "Our DFT code, r²SCAN single point with band energies (8 atoms, 4×4×4 k-mesh, bands at 4 k-points): 11 s on 4 vCPUs (AMD EPYC).", "Our DFT code, r²SCAN DFPT Γ-point phonons, permittivity and Born charges with their ground state (8 atoms, 4×4×4 k-mesh, further k-points of its own for the field's response): 37 s on 16 vCPUs (AMD EPYC).", "pydefect, finite-size charge corrections, 16 runs: 2 to 4 s each on 4 vCPUs, summing to 46 s.", "Its runs, timed or not, include those on the perfect crystal, and the semilocal search for the defect's structures."]}}